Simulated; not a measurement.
{"formula": "CrNiRh", "space_group": "Imm2", "property": "orbital make-up of the electronic states", "method": {"name": "r²SCAN, with Löwdin's projections of the states", "program": "our DFT code", "known_error": "In our tests on 61 crystals, our DFT code and VASP agreed within 0.05 eV on a centre and 1 point on a share nine times in ten, but another choice of orbitals often changes a share by 10 to 60% of itself, and typically moves a centre by 0.1 eV, or by 0.3 for an early metal's d and 0.7 for a metal's p."}, "notes": ["Our DFT code projects the states on free atoms' orbitals, made orthogonal by Löwdin's method, and our own script averages over energy, so counts and shares are approximate.", "A shell's centre is the mean energy of the middle 80% of its filled states, over all its element's atoms, and its marks are the means around their 10% and 90% points. Its count includes its share of the bonds, so a formally empty shell has one too.", "Energies are from the Fermi level, and states are counted down to −12 eV, or −17 for Cr 3d. A shell may have gaps between its marks, so its centre is a mean and needn't be a level. Weight in a distant band can pull a mark far out, and the centre too.", "Densities of states are of both spins, and are converged to about 5%, except beside narrow peaks and in dips. Those at the Fermi level are averaged over about 0.1 eV, so beside a steep edge they take in its tail.", "The rest of the states lies in shells that aren't named, such as most elements' outer s, or in no orbital, as between the atoms. Most metals' empty p shells aren't projected on, so their neighbours' counts and shares take in part of that weight.", "The remaining notes are on the crystal's structure and ground state.", "r²SCAN puts the magnetic metals Cr, Fe and Co too low in energy beside many of their compounds, so one that has been made can seem unstable, most of all where that element is among its competing phases.", "r²SCAN can give a metal moments that are too large, or that the real one lacks, and can choose the wrong order.", "r²SCAN's large moments on Cr made several metals' volumes over 5% too large in our tests."], "values": {"filled_shells": {"Cr 3d": {"electrons_per_atom": 5.0, "centre_eV": -2.25, "lower_mark_eV": -4.6, "upper_mark_eV": -0.6}, "Ni 3d": {"electrons_per_atom": 8.8, "centre_eV": -1.86, "lower_mark_eV": -3.9, "upper_mark_eV": -0.5}, "Rh 4d": {"electrons_per_atom": 8.3, "centre_eV": -3.06, "lower_mark_eV": -5.0, "upper_mark_eV": -0.7}}, "states_at_the_fermi_level_per_eV_per_atom": 0.88, "mean_states_per_eV_per_atom_in_ranges_from_the_fermi_level": {"−1.5 to 0 eV": 1.66, "−0.3 to 0 eV": 1.1, "0 to 0.3 eV": 0.91, "0 to 1.5 eV": 0.8}, "shares_at_the_fermi_level_percent": {"Ni 3d": 32, "Cr 3d": 32, "Rh 4d": 27, "the rest": 9}, "states_at_the_fermi_level_per_eV_per_atom_of_its_element": {"Cr 3d": 0.84, "Ni 3d": 0.86, "Rh 4d": 0.71}}, "structure": {"cell": {"a": 2.643, "b": 3.605, "c": 7.817}, "sites": [["Cr", "2a", 0, 0, 0], ["Ni", "2a", 0, 0, 0.3362], ["Rh", "2a", 0, 0, 0.6691]], "relaxed_in": "r²SCAN", "starting_structure": "a calculated one from the Alexandria database"}, "ground_state": {"method": "r²SCAN", "program": "our DFT code", "energy_above_hull_meV_per_atom": 64, "magnetic_order": "antiferromagnetic"}, "notes_on_the_results": {"notes": ["Within 1.5 eV of the Fermi level the density of states, per eV and atom and averaged over about 0.1 eV, is highest (2.05) at −0.95 eV. It stays above half of that from −2.83 to −0.12 eV, which reaches beyond those 1.5 eV. Within 1.5 eV of the Fermi level it is lowest (0.66) at +1.15 eV."]}, "run_times": {"this_property": ["Our DFT code, r²SCAN single point with density of states (6 atoms, 800 k-points, 5,184-point k-mesh for the density of states, spin-polarised): 78 s on 16 vCPUs (AMD EPYC)."]}}